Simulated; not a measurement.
{"formula": "BiMg2GaO6", "space_group": "R3", "property": "band gap under pressure", "method": {"name": "r²SCAN, from cells of slightly less and more volume with the shape and atoms relaxed, at 0 K", "program": "dft", "known_error": "In our tests of r²SCAN on nine mostly stiff crystals without moments, the gap's dE/d ln V was on average 1.0 eV from the measured one and its dE/dP 7 meV per GPa, though a soft crystal's error per GPa can be many times that."}, "notes": ["The slopes leave out spin–orbit coupling, which can change them.", "The remaining notes are on the crystal's structure and ground state.", "The gap in r²SCAN is typically 20 to 30% too narrow, by our tests."], "structure": {"cell": {"a": 5.212, "c": 13.942}, "sites": [["Bi", "3a", 0, 0, 0], ["Mg", "3a", 0, 0, 0.2085], ["Mg", "3a", 0, 0, 0.7103], ["Ga", "3a", 0, 0, 0.4981], ["O", "9b", 0.0134, 0.6989, 0.1052], ["O", "9b", 0.0416, 0.3741, 0.2682]], "relaxed_in": "r²SCAN", "starting_structure": "a calculated one from the Alexandria database"}, "values": {"gap_slope_with_pressure_meV_per_GPa": 33.0, "gap_slope_with_log_volume_eV": -5.39, "least_direct_gap_slope_with_log_volume_eV": -5.52, "hydrostatic_bulk_modulus_GPa": 163}, "ground_state": {"method": "r²SCAN", "program": "dft", "energy_above_hull_meV_per_atom": 36, "band_gap_eV": 1.84, "band_gap_with_spin_orbit_eV": 1.85, "magnetic_order": "none"}, "notes_on_the_results": {"notes": ["With 2% less and more volume (steps of 0.02 in ln V), and the shape and atoms relaxed, the pressure changes by +3.41 and −3.13 GPa, which is a bulk modulus of 163 GPa. Each 1% of volume changes a by 0.31% and c by 0.38%.", "The r²SCAN gap changes by +108 meV when squeezed and by −108 meV when stretched, so dE/d ln V is −5.39 eV and dE/dP is 33.0 meV per GPa.", "The least direct gap changes by +111 meV when squeezed and by −110 meV when stretched, so its dE/d ln V is −5.52 eV and its dE/dP is 33.8 meV per GPa."]}, "run_times": {"this_property": ["r²SCAN relaxation in a fixed cell, 5 runs (10 atoms, 7×7×7 k-mesh): from 9 s (3 steps) to 13 s (5 steps) on 16 vCPUs (AMD EPYC), summing to 54 s.", "r²SCAN single point with band energies, 3 runs (10 atoms, 98 k-points): from 12 s (bands at 42 k-points) to 16 s (bands at 52 k-points) on 4 vCPUs (AMD EPYC), summing to 42 s.", "Together these used 17 vCPU-minutes."]}}